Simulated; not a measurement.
{"formula": "AgNbS2", "space_group": "P6_3/mmc", "property": "Bader charges", "method": {"name": "r²SCAN, with Bader's analysis of the density", "program": "our DFT code", "known_error": "In our tests on over 100 crystals, our DFT code's and VASP's mean charges of an element differed by 0.01 e in the median, and by about 0.3 e at most, in perchlorates, where our DFT code's match a calculation with all the electrons."}, "notes": ["A Bader charge is not an oxidation state: in a salt it's usually smaller, and in an alloy it also counts how the atoms share the space.", "Our own script averages the atoms' charges, and gives any maximum of the density on a bond between two like atoms of a non-metal or metalloid to those atoms.", "Electrons between the atoms, as in an electride, count as an atom's unless the density has a maximum there.", "The remaining notes are on the crystal's structure and ground state.", "r²SCAN puts Cu's and Ag's filled d levels too high, so such a compound's gap is typically 0.6 to 1.1 eV too narrow, and can close."], "structure": {"cell": {"a": 3.348, "c": 15.749}, "sites": [["Ag", "2a", 0, 0, 0], ["Nb", "2c", "1/3", "2/3", 0.25], ["S", "4e", 0, 0, 0.1518]], "relaxed_in": "r²SCAN", "starting_structure": "a calculated one, made by putting other elements into a structure from the Materials Project or the Crystallography Open Database and relaxing it with the learned potential PET-OMat"}, "values": {"mean_charges_e": {"Ag": 0.32, "Nb": 1.54, "S": -0.93}, "mean_basin_volumes_Å3": {"Ag": 22.5, "Nb": 13.2, "S": 20.4}}, "ground_state": {"method": "r²SCAN", "program": "our DFT code", "energy_above_hull_meV_per_atom": 0, "magnetic_order": "none"}, "run_times": {"this_property": ["Our DFT code, r²SCAN single point with Bader charges (8 atoms, 900 k-points): 20 s on 4 vCPUs (AMD EPYC)."]}}